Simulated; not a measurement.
{"material": "amorphous Si₄₅B₃₃Al₂₂ oxide", "family": "silicate glasses and oxynitrides", "design": {"base": "Si", "second": "B", "second_percent": 33, "third": "Al", "third_percent": 22, "fourth": null, "fourth_percent": 0, "nitrogen": 0}, "nominal_atomic_percent": {"Al": 8.07, "B": 12.11, "O": 63.3, "Si": 16.51}, "method": "One cell of this glass, which learned potentials quenched from the melt and DFT then relaxed. One cell's values scatter about the glass's. Springs kept the hot anions from pairing. So fast a quench leaves more disorder than a real glass has, and the composition may really crystallise or unmix. VASP then calculated the cells in r²SCAN+rVV10 at one k-point, without spin. A cell counts as relaxed if no force is over 0.15 eV/Å. A learned potential proposes how the ions follow a strain or a field, and directions in which it slides are pinned. That can leave one cell's modulus a fifth too high. The moduli are Voigt's averages, an upper bound. Neighbours are counted within 1.32 times the cation's usual distance to its three nearest anions, and their means are over the cations. The mean bond length averages each kind of bond's median. The formation energy is from the elements' crystals and molecules, whose runs had their own cutoff and k-meshes, with no correction. The electrons' responses are plain r²SCAN's. The spectrum is of independent electrons on a finer mesh, with the empty bands raised by HSE06's shift. Tauc's line is fitted where α is 30,000 to 200,000 per cm, and no gap is given where it ends well below the cells' lowest transitions. The index is at 633 nm, from ε∞ in a finite field, with that spectrum's dispersion.", "check_against_measurements": {"summary": "Against measurements on dense films and bulk glasses of oxides and oxynitrides, this method's mean error, and its root-mean-square error in a change, were: density 1% low and 5% (45 cases); Young's modulus 18% low and 21% (29 cases); index 1% high and 3% (34 cases); dielectric constant κ 3% low and 37% (76 cases); Tauc gap 13% low and 23% (31 cases, and 1 with no value). Over amorphous materials of all sorts, they were 1% high and 2% for 50 bond lengths, and 1% high and 13% for 53 coordination numbers. No formation energy or thermal conductivity was compared.", "properties": {"density": {"bar": "met", "least_change_taken_as_resolved": "12%"}, "Young's modulus": {"bar": "missed, with an error in a change of 21% (23% among films), against a bar of 11% and 64% for predicting no change", "least_change_taken_as_resolved": "26%"}, "refractive index": {"bar": "missed, with an error in a change of 4.1% among films, against a bar of 3.5% and 19% for predicting no change", "least_change_taken_as_resolved": "7%"}, "dielectric constant κ": {"bar": "missed, with an error in a change of 37% (45% among films), against a bar of 15% and 90% for predicting no change", "least_change_taken_as_resolved": "57%"}, "Tauc gap": {"bar": "missed, with an error in a change of 23%, against a bar of 9% and 39% for predicting no change", "least_change_taken_as_resolved": "26%"}, "mean bond length": {"bar": "missed, with an error in a change of 2.7% among films, against a bar of 2% and 22% for predicting no change", "least_change_taken_as_resolved": "4%"}, "mean coordination number": {"bar": "missed, with an error in a change of 13% (15% among films), against a bar of 10% and 69% for predicting no change", "least_change_taken_as_resolved": "17%"}}}, "atoms_in_the_cell": {"Al": 8, "B": 12, "O": 62, "Si": 16}, "density_g_per_cm3": 2.154, "youngs_modulus_gpa": 51.847, "mean_coordination": 3.694, "mean_bond_length_angstrom": 1.59, "formation_energy_ev_per_atom": -2.849, "static_dielectric_constant": 4.068, "refractive_index": 1.479, "tauc_gap_ev": 6.896, "bulk_modulus_gpa": 31.915, "shear_modulus_gpa": 21.089, "electronic_dielectric_constant": 2.163, "hse06_gap_between_levels_at_gamma_ev": 6.053, "failures": [], "structure_from_the_learned_potential": {"cubic_cell_side_angstrom": 11.123, "positions_angstrom": {"Al": [[1.239, 10.77, 7.348], [8.361, 5.118, 6.363], [7.379, 10.936, 10.877], [6.729, 4.774, 8.535], [6.392, 3.14, 0.622], [7.374, 11.021, 7.904], [3.104, 2.556, 1.514], [2.06, 8.138, 5.665]], "B": [[5.73, 5.088, 5.935], [2.504, 11.008, 0.801], [8.596, 5.382, 0.495], [8.445, 6.364, 2.64], [5.806, 6.578, 10.378], [8.725, 7.39, 4.765], [4.311, 4.936, 4.028], [9.649, 0.89, 4.889], [8.903, 4.113, 2.272], [0.546, 1.589, 5.806], [6.986, 2.15, 9.607], [4.42, 8.758, 3.989]], "O": [[2.825, 5.818, 0.64], [4.507, 3.7, 0.67], [9.25, 5.362, 10.475], [6.489, 10.29, 9.374], [0.802, 4.235, 4.091], [8.471, 7.463, 3.399], [3.886, 2.584, 3.067], [1.554, 3.283, 1.678], [3.217, 4.912, 4.813], [8.373, 5.431, 8.165], [7.289, 1.588, 8.465], [6.713, 10.951, 6.344], [1.375, 0.552, 5.866], [6.377, 7.811, 10.232], [0.578, 7.003, 10.988], [6.683, 4.415, 6.738], [4.158, 8.954, 9.711], [2.235, 10.553, 2.106], [5.818, 1.556, 4.614], [8.379, 1.349, 4.81], [5.519, 4.679, 4.669], [4.333, 5.402, 2.744], [2.967, 1.118, 0.59], [5.605, 5.803, 9.291], [10.705, 4.22, 8.571], [5.772, 8.443, 7.657], [9.743, 8.125, 5.27], [7.016, 10.453, 3.758], [0.475, 9.305, 3.677], [10.317, 9.029, 9.983], [5.153, 6.151, 6.525], [6.75, 1.545, 10.857], [6.447, 2.713, 2.292], [2.231, 10.134, 10.91], [8.563, 5.082, 3.176], [8.475, 6.487, 1.262], [2.989, 8.909, 4.149], [10.705, 1.739, 4.819], [6.869, 10.031, 1.108], [8.12, 4.136, 1.031], [5.497, 6.129, 0.525], [10.61, 6.825, 8.661], [9.833, 10.674, 5.134], [5.152, 8.313, 5.034], [2.725, 10.572, 8.204], [5.154, 0.46, 2.319], [0.5, 2.433, 6.886], [1.228, 4.879, 6.575], [0.775, 9.229, 6.251], [1.624, 8.4, 9.071], [3.291, 7.95, 6.816], [4.967, 9.059, 2.797], [10.083, 3.484, 2.27], [9.791, 4.259, 6.123], [6.781, 3.524, 9.813], [1.921, 7.894, 1.951], [0.477, 5.641, 1.976], [9.003, 0.059, 10.369], [1.399, 6.795, 4.834], [8.835, 10.137, 7.993], [0.039, 11.072, 8.554], [8.007, 6.551, 5.531]], "Si": [[0.488, 4.099, 2.515], [5.324, 1.884, 3.114], [0.237, 7.867, 9.677], [6.061, 10.253, 2.459], [5.676, 8.87, 9.222], [1.865, 9.202, 2.867], [9.856, 10.407, 9.215], [1.646, 5.231, 5.052], [10.735, 9.369, 5.057], [6.991, 0.475, 4.929], [4.261, 5.278, 1.139], [2.688, 9.586, 9.453], [9.81, 5.484, 8.983], [1.466, 6.589, 1.119], [4.84, 7.739, 6.541], [11.101, 3.937, 7.005]]}}, "structure_relaxed_by_dft": {"cubic_cell_side_angstrom": 11.127, "positions_angstrom": {"Al": [[1.252, 10.758, 7.333], [8.354, 5.113, 6.378], [7.393, 10.947, 10.889], [6.725, 4.77, 8.542], [6.404, 3.142, 0.637], [7.378, 11.029, 7.92], [3.108, 2.561, 1.512], [2.076, 8.146, 5.659]], "B": [[5.733, 5.091, 5.927], [2.508, 11.009, 0.785], [8.59, 5.393, 0.499], [8.424, 6.379, 2.645], [5.813, 6.596, 10.385], [8.716, 7.393, 4.777], [4.304, 4.934, 4.022], [9.649, 0.884, 4.89], [8.874, 4.113, 2.285], [0.543, 1.589, 5.805], [6.999, 2.154, 9.618], [4.427, 8.766, 3.987]], "O": [[2.821, 5.806, 0.637], [4.524, 3.699, 0.679], [9.271, 5.357, 10.497], [6.493, 10.307, 9.389], [0.774, 4.255, 4.094], [8.441, 7.476, 3.412], [3.898, 2.603, 3.065], [1.555, 3.27, 1.706], [3.201, 4.918, 4.799], [8.372, 5.414, 8.182], [7.319, 1.59, 8.477], [6.695, 10.964, 6.371], [1.381, 0.553, 5.861], [6.4, 7.829, 10.236], [0.59, 7.009, 10.979], [6.68, 4.413, 6.745], [4.167, 8.941, 9.705], [2.241, 10.534, 2.086], [5.812, 1.561, 4.629], [8.372, 1.335, 4.823], [5.508, 4.666, 4.668], [4.334, 5.411, 2.741], [2.98, 1.118, 0.591], [5.627, 5.821, 9.294], [10.715, 4.219, 8.583], [5.785, 8.46, 7.659], [9.757, 8.115, 5.269], [6.997, 10.453, 3.785], [0.483, 9.303, 3.678], [10.334, 9.031, 9.978], [5.175, 6.169, 6.506], [6.772, 1.547, 10.873], [6.47, 2.714, 2.31], [2.234, 10.14, 10.886], [8.531, 5.092, 3.181], [8.465, 6.5, 1.264], [2.994, 8.902, 4.143], [10.699, 1.744, 4.818], [6.889, 10.048, 1.123], [8.093, 4.145, 1.028], [5.483, 6.157, 0.525], [10.604, 6.824, 8.658], [9.842, 10.67, 5.136], [5.161, 8.339, 5.036], [2.743, 10.564, 8.184], [5.159, 0.468, 2.335], [0.503, 2.439, 6.882], [1.223, 4.891, 6.58], [0.788, 9.23, 6.249], [1.63, 8.395, 9.048], [3.301, 7.949, 6.813], [4.97, 9.063, 2.787], [10.063, 3.498, 2.269], [9.79, 4.266, 6.141], [6.775, 3.527, 9.82], [1.927, 7.873, 1.959], [0.467, 5.631, 1.957], [9.015, 0.053, 10.364], [1.397, 6.809, 4.84], [8.83, 10.124, 7.998], [0.043, 11.059, 8.526], [8.009, 6.555, 5.557]], "Si": [[0.471, 4.094, 2.515], [5.333, 1.895, 3.126], [0.244, 7.863, 9.664], [6.065, 10.261, 2.468], [5.691, 8.881, 9.226], [1.869, 9.193, 2.86], [9.867, 10.404, 9.208], [1.635, 5.24, 5.051], [10.741, 9.363, 5.057], [6.977, 0.476, 4.952], [4.264, 5.282, 1.139], [2.697, 9.578, 9.439], [9.809, 5.478, 8.999], [1.463, 6.579, 1.112], [4.855, 7.752, 6.539], [11.106, 3.943, 7.014]]}}, "run_times": ["melt and quench on the learned potential PET-MAD-S 1.6 (with VASP's single points, to correct its pressure), 6 runs (98 to 101 atoms): 2,856 to 4,295 s each on 4 vCPUs (Intel Xeon).", "r²SCAN+rVV10 relaxation in VASP, 6 runs (98 to 101 atoms): 177 to 959 s each on 16 vCPUs (AMD EPYC, Intel Xeon).", "r²SCAN response to a field in VASP, 4 runs (98 to 101 atoms): 619 to 1,668 s each on 16 vCPUs (AMD EPYC, Intel Xeon).", "r²SCAN response to a field in VASP (again, by damped steps, as the Born charges had missed their sum rule), 2 runs (98 to 101 atoms): 1,639 to 2,380 s each on 16 vCPUs (AMD EPYC).", "r²SCAN+rVV10 force constants in VASP, 4 runs (98 to 101 atoms): 533 to 668 s each on 16 vCPUs (AMD EPYC).", "r²SCAN+rVV10 elastic constants in VASP, 6 runs (98 to 101 atoms): 648 to 1,191 s each on 16 vCPUs (AMD EPYC, Intel Xeon).", "HSE06 levels in VASP, 4 runs (98 to 101 atoms): 82 to 131 s each on 16 vCPUs (AMD EPYC, Intel Xeon).", "r²SCAN optical spectrum in VASP, 4 runs (98 to 101 atoms): 412 to 706 s each on 16 vCPUs (AMD EPYC, Intel Xeon)."]}